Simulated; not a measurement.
{"formula": "Ca4AlSn3", "space_group": "I4/mcm", "property": "Bader charges", "method": {"name": "r²SCAN, with Bader's analysis of the density", "program": "our DFT code", "known_error": "In our tests on over 100 crystals, our DFT code's and VASP's mean charges of an element differed by 0.01 e in the median, and by about 0.3 e at most, in perchlorates, where our DFT code's match a calculation with all the electrons."}, "notes": ["Sites are numbered by element in the order of the structure's list, and are given only where an element's atoms differ by 0.05 e or more.", "A Bader charge is not an oxidation state: in a salt it's usually smaller, and in an alloy it also counts how the atoms share the space.", "Our own script averages the atoms' charges, and gives any maximum of the density on a bond between two like atoms of a non-metal or metalloid to those atoms.", "Electrons between the atoms, as in an electride, count as an atom's unless the density has a maximum there.", "The values leave out spin–orbit coupling."], "structure": {"cell": {"a": 12.138, "c": 6.023}, "sites": [["Ca", "16k", 0.0832, 0.2154, 0], ["Al", "4b", 0, 0.5, 0.25], ["Sn", "4a", 0, 0, 0.25], ["Sn", "8h", 0.1459, 0.6459, 0]], "relaxed_in": "r²SCAN", "starting_structure": "a calculated one from the Alexandria database"}, "values": {"mean_charges_e": {"Ca": 1.32, "Al": 0.55, "Sn": -1.95}, "charges_of_unlike_sites_e": {"Sn1": -1.83, "Sn2": -2.0}, "mean_basin_volumes_Å3": {"Ca": 15.9, "Al": 20.0, "Sn": 46.1}}, "ground_state": {"method": "r²SCAN", "program": "our DFT code", "energy_above_hull_meV_per_atom": 26, "magnetic_order": "none"}, "run_times": {"this_property": ["Our DFT code, r²SCAN single point with Bader charges (16 atoms, 192 k-points): 29 s on 4 vCPUs (AMD EPYC)."]}}